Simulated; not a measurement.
{"formula": "BaHf(AsO4)2", "space_group": "C2/m", "property": "Seebeck coefficient against doping and temperature", "of": {"carriers": "holes"}, "method": {"name": "Boltzmann equation at a constant relaxation time, on HSE06's bands with spin–orbit coupling, as our own script fitted them to its levels and r²SCAN's", "program": "The DFT code and BoltzTraP2 26.3.1", "known_error": "In our only tests with gaps over 1 eV in r²SCAN, on three oxides and TiCoSb, whose gaps reach 2.2 eV, it fell short of all 14 measured coefficients, typically by a third."}, "notes": ["BoltzTraP2 interpolated the bands from 170 k-points that symmetry leaves distinct, and misses further points near the edges by about 1 meV.", "Each mass is that of one parabolic band with as many holes and the same conductivity or Seebeck coefficient.", "The values without an axis are for grains of all orientations side by side. In so low a symmetry the axes are the conductivity's principal ones, which are found anew at each doping and temperature.", "While one sign of carrier conducts, the coefficient depends on how the relaxation time changes with energy, and not on its length. The second set of values has scattering in proportion to the density of states, which in doped crystals missed measurements by more, nearly always falling short, and sometimes had the wrong sign.", "Doping only moves the Fermi level in the static crystal's bands, which is crude at 10²¹ per cm³. Phonon drag and polarons are left out, and whether the crystal can be so doped or so heated isn't calculated.", "The remaining notes are on the crystal's structure and ground state.", "The gap in r²SCAN is typically 20 to 30% too narrow, by our tests."], "caution": "Some of these results are doubtful; see the notes after them.", "values": {"net_doping_per_cm3": [1e+18, 1e+19, 1e+20, 1e+21], "seebeck_coefficient_microvolt_per_K": {"300 K": [726, 528, 330, 139], "600 K": [794, 595, 397, 202], "900 K": [835, 636, 438, 242]}, "seebeck_coefficient_with_scattering_by_density_of_states_microvolt_per_K": {"300 K": [676, 478, 285, 113], "600 K": [757, 558, 361, 167], "900 K": [797, 598, 400, 204]}, "seebeck_coefficient_by_axis_microvolt_per_K": {"best conducting": {"300 K": [732, 534, 336, 144], "600 K": [788, 589, 391, 192], "900 K": [816, 618, 419, 220]}, "second": {"300 K": [716, 517, 320, 126], "600 K": [787, 589, 391, 199], "900 K": [842, 644, 446, 254]}, "third": {"300 K": [740, 542, 348, 181], "600 K": [882, 684, 486, 291], "900 K": [906, 708, 509, 307]}}, "conductivity_over_relaxation_time_1e18_per_ohm_m_s": {"300 K": [0.0077, 0.077, 0.77, 7.3], "600 K": [0.0064, 0.064, 0.64, 6.0], "900 K": [0.0052, 0.052, 0.52, 4.9]}, "conductivity_over_relaxation_time_by_axis_1e18_per_ohm_m_s": {"best conducting": {"300 K": [0.013, 0.13, 1.3, 13], "600 K": [0.011, 0.11, 1.1, 10], "900 K": [0.0085, 0.085, 0.84, 7.9]}, "second": {"300 K": [0.0091, 0.09, 0.9, 8.1], "600 K": [0.0069, 0.069, 0.68, 6.3], "900 K": [0.0056, 0.056, 0.56, 5.3]}, "third": {"300 K": [0.001, 0.01, 0.099, 0.94], "600 K": [0.0013, 0.013, 0.13, 1.4], "900 K": [0.0016, 0.016, 0.16, 1.6]}}, "fermi_level_below_the_valence_band_top_eV": {"300 K": [-0.15, -0.09, -0.03, 0.05], "600 K": [-0.36, -0.24, -0.12, 0.01], "900 K": [-0.6, -0.42, -0.24, -0.05]}, "conductivity_mass_in_electron_masses": {"300 K": [3.6, 3.6, 3.7, 3.9], "600 K": [4.4, 4.4, 4.4, 4.7], "900 K": [5.4, 5.4, 5.4, 5.7]}, "seebeck_mass_in_electron_masses": {"300 K": [6.1, 6.1, 6.0, 5.5], "600 K": [5.1, 5.1, 5.1, 4.9], "900 K": [4.7, 4.7, 4.7, 4.6]}, "highest_power_factor_over_relaxation_time_1e10_W_per_m_K2_s": {"300 K": 15, "600 K": 25, "900 K": 29}, "doping_at_that_power_factor_per_cm3": {"300 K": 7e+20, "600 K": 1e+21, "900 K": 1e+21}, "seebeck_coefficient_at_that_power_factor_microvolt_per_K": {"300 K": 170, "600 K": 202, "900 K": 242}, "gap_of_these_bands_eV": 6.1}, "structure": {"cell": {"a": 8.609, "b": 5.567, "c": 7.973, "beta": 93.61}, "sites": [["Ba", "2a", 0, 0, 0], ["Hf", "2c", 0, 0, 0.5], ["As", "4i", 0.3688, 0, 0.7162], ["O", "4i", 0.2328, 0, 0.5562], ["O", "4i", 0.3074, 0, 0.9091], ["O", "8j", 0.0194, 0.252, 0.3083]], "relaxed_in": "r²SCAN", "starting_structure": "a calculated one, made by putting other elements into a structure from the Materials Project or the Crystallography Open Database and relaxing it with the learned potential PET-OMat"}, "ground_state": {"method": "r²SCAN", "program": "dft", "energy_above_hull_meV_per_atom": 0, "magnetic_order": "none"}, "notes_on_the_results": {"notes": ["The bands are r²SCAN's, corrected by a fit to HSE06's own levels at 41 k-points. Near the edges the fit misses a point that is left out of it by about 2 meV, on average.", "The bands have a gap of 6.10 eV, against a gap of 4.90 eV in r²SCAN with spin–orbit coupling.", "Within 0.3 eV of their top, the valence bands have maxima at the zone-boundary point k = (1, 0, 0) (one valley), at the zone-boundary point k = (0, 0, 0.5) (one valley, 0.10 eV lower), at the zone-boundary point k = (1, 0, 0) (one valley, 0.15 eV lower) and at Γ (one valley, shared by 2 bands, 0.25 eV lower). Here k is in the reciprocal axes of the conventional cell. Valleys with a barrier of under 15 meV between them count as one.", "The highest power factor is sought among the dopings of 10¹⁷ to 10²¹ per cm³ that give the coefficient the carriers' own sign, and leave the Fermi level within 0.5 eV of the gap. At 600 and 900 K it is still rising at one of those limits."]}, "run_times": {"this_property": ["r²SCAN+SOC single point with band energies, 5 runs (12 atoms, 48 k-points): from 6 s (bands at 4 k-points) to 39 s (bands at 128 k-points) on 16 vCPUs, summing to 95 s.", "Gaussian-process model of a hybrid's correction to the bands, 3 runs: 2 s each on 4 vCPUs, summing to 6 s.", "HSE06+SOC single point with band energies, 2 runs (12 atoms, 24 k-points, light settings): 69 s (bands at 12 k-points) and 2.1 min (bands at 18 k-points) on 16 vCPUs (Intel Xeon).", "BoltzTraP2, band interpolation and Boltzmann transport (12 atoms, 12 bands, 170 irreducible k-points): 5 s on 4 vCPUs (AMD EPYC).", "BoltzTraP2, band interpolation and search for valleys (12 atoms, 12 bands, 170 irreducible k-points): 3 s on 4 vCPUs (AMD EPYC).", "Together these used 78 vCPU-minutes."]}}